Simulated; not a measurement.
{"formula": "KSmSeS", "space_group": "R3m", "property": "effective masses", "method": {"name": "r²SCAN+rVV10 without spin–orbit coupling or phonons, as the bare bands' conductivity masses, averaged over each edge's carriers at 300 K", "program": "Our DFT code and BoltzTraP2 26.3.1", "known_error": "We have no test with 4f electrons in the core, and in our tests against HSE06 with spin–orbit coupling, r²SCAN's mean masses were 8% off for the electrons of 12 semiconductors and 13% off for the holes of nine, which were mostly too light."}, "notes": ["A carrier's mass is the harmonic mean over directions.", "The distance to the next band is the least at one k-point, among the states within 0.1 eV of the edge.", "Real 4f levels, which are left out, can lie within the gap, and then take the place of a band edge.", "Spin–orbit coupling splits a degenerate valence top, and can make the holes' density-of-states mass lighter.", "Coordinates of k are in the reciprocal axes of the conventional cell.", "The remaining notes are on the crystal's structure and ground state.", "Sm is calculated as trivalent, with its 4f electrons held in the core, so their moment and levels are left out. Its PAW file is pslibrary's, regenerated with an added f projector that was set by agreement with VASP.", "Sm's empty 4f level may really lie below the conduction band, and narrow the gap.", "The gap in r²SCAN+rVV10 is usually too narrow, unless a real 4f level lies inside it."], "values": {"electron_mass_mₑ": 0.54, "electron_masses_by_direction_mₑ": {"in the ab plane": 0.48, "along c": 0.73}, "electron_density_of_states_mass_mₑ": 1.4, "effective_density_of_conduction_states_at_300_K_per_cm3": 4e+19, "conduction_bottom_at": "zone-boundary point k = (0, 0.5, 1)", "distance_to_the_next_conduction_band_eV": 2.39, "hole_mass_mₑ": 0.81, "hole_masses_by_direction_mₑ": {"in the ab plane": 0.59, "along c": 3.3}, "hole_density_of_states_mass_mₑ": 1.6, "effective_density_of_valence_states_at_300_K_per_cm3": 4.9e+19, "valence_top_at": "Γ", "distance_to_the_next_valence_band_eV": 0.0}, "structure": {"cell": {"a": 4.18, "c": 22.276}, "sites": [["K", "3a", 0, 0, 0], ["Sm", "3a", 0, 0, 0.4946], ["Se", "3a", 0, 0, 0.2351], ["S", "3a", 0, 0, 0.7618]], "relaxed_in": "r²SCAN+rVV10", "starting_structure": "a calculated one from the Alexandria database"}, "ground_state": {"method": "r²SCAN+rVV10", "program": "our DFT code", "energy_above_hull_meV_per_atom": 5, "magnetic_order_without_4f_moments": "none"}, "notes_on_the_results": {"notes": ["Two bands meet at the valence top, to within 5 meV."]}, "run_times": {"this_property": ["Our DFT code, r²SCAN+rVV10 single point with band energies, 6 runs (4 atoms, 100 k-points): from 14 s (bands at 117 k-points) to 30 s (bands at 251 k-points) on 4 vCPUs (Intel Xeon), summing to 2.2 min.", "BoltzTraP2, band interpolation and Boltzmann transport (4 atoms, 4 bands, 618 irreducible k-points): 35 s on 4 vCPUs (AMD EPYC).", "Together these used 11 vCPU-minutes."]}}